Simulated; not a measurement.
{"formula": "Ca8AuBi5", "space_group": "I-4", "property": "Bader charges", "method": {"name": "r²SCAN+rVV10, with Bader's analysis of the density", "program": "our DFT code", "known_error": "In our tests on over 100 crystals, our DFT code's and VASP's mean charges of an element differed by 0.01 e in the median, and by about 0.3 e at most, in perchlorates, where our DFT code's match a calculation with all the electrons."}, "notes": ["A Bader charge is not an oxidation state: in a salt it's usually smaller, and in an alloy it also counts how the atoms share the space.", "Our own script averages the atoms' charges, and gives any maximum of the density on a bond between two like atoms of a non-metal or metalloid to those atoms.", "The values leave out spin–orbit coupling.", "The remaining notes are on the crystal's structure and ground state.", "The ground state's two gaps alone don't show whether spin–orbit coupling has inverted the bands.", "Without spin–orbit coupling, the gap in r²SCAN+rVV10 of a compound of Pb, Bi or Po can be far wider than the real one, as it is in PbTe and Bi₂Te₃.", "With spin–orbit coupling a gap in r²SCAN+rVV10 is usually too narrow, unless the bands are inverted, so it needn't be nearer the real one than the gap without."], "structure": {"cell": {"a": 9.529, "c": 9.548}, "sites": [["Ca", "8g", 0.0712, 0.3265, 0.9535], ["Ca", "8g", 0.0772, 0.1805, 0.3128], ["Au", "2a", 0, 0, 0], ["Bi", "2c", 0, 0.5, 0.25], ["Bi", "8g", 0.1309, 0.2507, 0.633]], "relaxed_in": "r²SCAN+rVV10", "starting_structure": "a calculated one from the Alexandria database"}, "values": {"mean_charges_e": {"Ca": 1.38, "Au": -1.22, "Bi": -1.96}, "mean_basin_volumes_Å3": {"Ca": 15.8, "Au": 43.7, "Bi": 52.7}}, "ground_state": {"method": "r²SCAN+rVV10", "program": "our DFT code", "energy_above_hull_meV_per_atom": 32, "magnetic_order": "none"}, "run_times": {"this_property": ["Our DFT code, r²SCAN+rVV10 single point with Bader charges (14 atoms, 96 k-points): 51 s on 4 vCPUs (AMD EPYC)."]}}